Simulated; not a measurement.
{"formula": "Ti3RhAl2C", "space_group": "Fd-3m", "property": "electric field gradients and quadrupole couplings", "method": {"name": "r²SCAN", "program": "dft", "known_error": "In our tests on 74 crystals, 83 quadrupole couplings of various elements lay typically 10% from the measured ones, and within 25% four times in five, though small ones can be far off."}, "notes": ["The gradients are for atoms at rest. Vzz is the tensor's principal value of largest size. A coupling is the size of eQVzz/h, for the isotope's tabulated quadrupole moment Q (Stone, IAEA, INDC(NDS)-0833, 2021)."], "caution": "Some of these results are doubtful; see the notes after them.", "values": {"sites": {"Ti": {"Vzz_1e21_V_per_m2": -5.02, "asymmetry": 0.47, "isotope": "49Ti", "quadrupole_coupling_size_MHz": 30.0, "highest_NQR_line_MHz": 6.28}, "Rh": {"Vzz_1e21_V_per_m2": 5.71, "asymmetry": 0.0}, "Al": {"Vzz_1e21_V_per_m2": 0.37, "asymmetry": 0.0, "Vzz_axis": "along ⟨111⟩", "isotope": "27Al", "quadrupole_coupling_size_MHz": 1.32, "highest_NQR_line_MHz": 0.396}, "C": {"Vzz_1e21_V_per_m2": -0.32, "asymmetry": 0.0}}}, "structure": {"origin_choice": 2, "cell": {"a": 11.559}, "sites": [["Ti", "48f", 0.4391, 0.125, 0.125], ["Rh", "16c", 0, 0, 0], ["Al", "32e", 0.2095, 0.2095, 0.2095], ["C", "16d", 0.5, 0.5, 0.5]], "relaxed_in": "r²SCAN", "starting_structure": "a guess, made by putting other elements into another crystal's structure, and relaxing or resizing it with learned potentials"}, "ground_state": {"method": "r²SCAN", "program": "dft", "energy_above_hull_meV_per_atom": 0, "magnetic_order": "none"}, "notes_on_the_results": {"notes": ["Among the atoms of Al, Vzz lies along 4 different directions.", "By Löwdin's projections, Al's p orbital along the axis of Vzz holds 0.80 electrons, and the two across it 0.85 each on average. These counts move charge from anions to cations, so they compare only between sites with like neighbours, and to about 0.03 electron. In our tests an imbalance of under 0.2 electron followed the gradient poorly.", "At Ti, Rh and C, a coarser mesh of k-points may change the gradient by up to a quarter, or by 0.04 × 10²¹ V/m² where it is small."]}, "run_times": {"this_property": ["r²SCAN single point with electric field gradients (28 atoms, 7×7×7 k-mesh): 9 s on 16 vCPUs (Intel Xeon).", "r²SCAN single point with electric field gradients (28 atoms, 5×5×5 k-mesh): 10 s on 4 vCPUs (AMD EPYC).", "r²SCAN single point (28 atoms, 6×6×6 k-mesh): 21 s on 4 vCPUs (AMD EPYC).", "Together these used 4.5 vCPU-minutes."]}}